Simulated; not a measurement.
{"formula": "PbSO4", "space_group": "Pnma", "property": "refractive index and optical absorption", "method": {"name": "r²SCAN with spin–orbit coupling, by independent particles, with the shift that would give HSE06's gap without the coupling, and without excitons, local fields or phonons", "program": "dft", "known_error": "In our tests it missed 15 measured gaps of compounds of Tl, Pb or Bi by 0.4 eV on average, mostly too low, and eight refractive indices were 4% too high."}, "notes": ["Each transition is smeared by 0.1 eV, which limits how well an onset is placed.", "The remaining notes are on the crystal's structure and ground state.", "The gap in r²SCAN is typically 20 to 30% too narrow, by our tests.", "With spin–orbit coupling a gap in r²SCAN is usually too narrow, so it needn't be nearer the real one than the gap without."], "values": {"refractive_index_at_long_wavelengths": 1.9, "electronic_permittivity": 3.6, "refractive_index_at_589_nm": 1.93, "refractive_index_at_589_nm_by_polarisation": {"along a": 1.95, "along b": 1.92, "along c": 1.93}, "birefringence_at_long_wavelengths": 0.028, "birefringence_at_589_nm": 0.03, "abbe_number": 38, "onset_of_direct_absorption_at_1_per_μm_eV": 5.33, "onset_above_band_gap_eV": 0.29, "onset_of_direct_absorption_at_10_per_μm_eV": 5.57, "direct_absorption_at_589_nm_per_μm": 0, "efficiency_of_an_ideal_solar_cell_0.5_μm_thick_by_direct_absorption_percent": 0.0}, "measured": ["Measured: refractive index 1.88 (at 589 nm).", "Measured: refractive index 1.88 (anglesite, at 589 nm, single value).", "Measured: refractive index 1.9 (anglesite, at 589 nm).", "Measured: refractive index 1.88 (anglesite, at 589 nm, birefringent).", "Measured: refractive index 1.85 (orthorhombic, at 589 nm).", "Measured: refractive index 1.89 (anglesite, at 589 nm).", "Measured: refractive index 1.87 (anglesite, at 589 nm).", "Measured: refractive index 1.85 (at 589 nm, single value for anisotropic crystal).", "Measured: size of the birefringence 0.017 (anglesite, at 589 nm, gamma minus alpha).", "Measured: size of the birefringence 0.017 (anglesite, single crystal, at 589 nm).", "Measured: size of the birefringence 0.017 (anglesite, single crystal, at 589 nm, natural gem crystal)."], "structure": {"cell": {"a": 8.456, "b": 5.417, "c": 6.983}, "sites": [["Pb", "4c", 0.1914, 0.25, 0.1696], ["S", "4c", 0.065, 0.25, 0.6822], ["O", "4c", 0.1957, 0.25, 0.5408], ["O", "4c", 0.4087, 0.25, 0.9081], ["O", "8d", 0.0815, 0.0264, 0.806]], "relaxed_in": "r²SCAN", "starting_structure": "a measured one from the Crystallography Open Database"}, "ground_state": {"method": "r²SCAN", "program": "dft", "energy_above_hull_meV_per_atom": 0, "magnetic_order": "none"}, "notes_on_the_results": {"notes": ["Every transition is moved up by 0.96 eV, which without the coupling would make the least direct gap 5.90 eV, as in HSE06. The coupling narrows r²SCAN's least direct gap by 0.57 eV, to 4.37 eV, which the shift makes 5.33 eV. It narrows r²SCAN's band gap by 0.55 eV, and the same change turns the 5.59 eV in HSE06 into 5.04 eV.", "Some polarisation reaches 1 per μm at 5.33 eV, and at 5.43 eV all of them do, a spread of 0.10 eV. By axis, it is first reached at 5.33 eV along a, 5.43 eV along b and 5.33 eV along c.", "Up to 12 eV, the mean ε₂, smoothed by 0.1 eV, has peaks of 2.9 at 6.0 eV, 4.8 at 7.6 eV, 4.1 at 8.9 eV and 4.0 at 11.4 eV.", "Without the coupling, by the same functional and shift, absorption would reach 1 per μm at 6.02 eV, which is 0.43 eV above its band gap of 5.59 eV; the spread between polarisations would be 0.24 eV; the index at 589 nm would be 1.90; the Abbe number would be 45.5; a film's efficiency would be 0.0%."]}, "run_times": {"this_property": ["r²SCAN single point, 2 runs (24 atoms): 10 s (36 k-points) and 28 s (120 k-points) on 4 vCPUs (AMD EPYC).", "HSE06 single point with band energies (24 atoms, 24 k-points, bands at 6 k-points): 25 s on 16 vCPUs (AMD EPYC).", "r²SCAN+SOC single point with band energies (24 atoms, 36 k-points, with a search for the band edges over many further k-points): 19 s on 16 vCPUs (AMD EPYC).", "r²SCAN+SOC single point with independent-particle optics (24 atoms, 64 k-points, 1,728-point k-mesh for the optics, 316 bands): 17 min on 16 vCPUs (AMD EPYC).", "r²SCAN single point with independent-particle optics (24 atoms, 64 k-points, 1,728-point k-mesh for the optics, 158 bands): 98 s on 16 vCPUs (AMD EPYC).", "r²SCAN single point with independent-particle optics (24 atoms, 60 k-points, 158 bands, k·p interpolation between the k-points): 80 s on 4 vCPUs (AMD EPYC).", "Together these used 5.4 vCPU-hours."]}}